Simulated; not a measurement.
{"formula": "Li4CuAl3O8", "space_group": "R-3m", "property": "Bader charges", "method": {"name": "r²SCAN, with Bader's analysis of the density", "program": "our DFT code", "known_error": "In our tests on over 100 crystals, our DFT code's and VASP's mean charges of an element differed by 0.01 e in the median, and by about 0.3 e at most, in perchlorates, where our DFT code's match a calculation with all the electrons."}, "notes": ["Sites are numbered by element in the order of the structure's list, and are given only where an element's atoms differ by 0.05 e or more.", "A Bader charge is not an oxidation state: in a salt it's usually smaller, and in an alloy it also counts how the atoms share the space.", "Our own script averages the atoms' charges, and gives any maximum of the density on a bond between two like atoms of a non-metal or metalloid to those atoms.", "The remaining notes are on the crystal's structure and ground state.", "r²SCAN can choose the wrong magnetic order, or give one to a crystal that really has none."], "caution": "The crystal's structure or ground state is in some doubt; see the notes after the results.", "values": {"mean_charges_e": {"Li": 0.9, "Cu": 1.41, "Al": 2.58, "O": -1.59}, "charges_of_unlike_sites_e": {"O1": -1.74, "O2": -1.55}, "mean_basin_volumes_Å3": {"Li": 2.8, "Cu": 7.3, "Al": 3.1, "O": 12.8}}, "structure": {"cell": {"a": 5.637, "c": 14.205}, "sites": [["Li", "3a", 0, 0, 0], ["Li", "9e", 0.5, 0, 0], ["Cu", "3b", 0, 0, 0.5], ["Al", "9d", 0.5, 0, 0.5], ["O", "6c", 0, 0, 0.239], ["O", "18h", 0.1612, 0.8388, 0.0937]], "relaxed_in": "r²SCAN", "starting_structure": "a calculated one, made by putting other elements into a structure from the Materials Project or the Crystallography Open Database and relaxing it with the learned potential PET-OMat"}, "ground_state": {"method": "r²SCAN", "program": "our DFT code", "energy_above_hull_meV_per_atom": 9, "magnetic_order": "antiferromagnetic"}, "notes_on_the_results": {"notes": ["The remaining notes are on the crystal's structure and ground state.", "A non-collinear magnetic order, of which none was calculated, is likely to be lower.", "Without a U, the gap in r²SCAN of a compound with moments on an open d shell can be several times too narrow."]}, "run_times": {"this_property": ["Our DFT code, r²SCAN single point with Bader charges (32 atoms, 150 k-points, spin-polarised): 58 s on 16 vCPUs (Intel Xeon)."]}}